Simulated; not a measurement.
{"formula": "AuIn2", "space_group": "Fm-3m", "property": "sound speeds, the Debye temperature, and rough estimates of the thermal conductivity", "method": {"name": "Christoffel's equation for sound, starting from the crystal as relaxed in r²SCAN+rVV10", "program": "dft", "run_in": "r²SCAN+rVV10", "by_quantity": ["Debye temperature, longitudinal speed of sound, transverse speed of sound: r²SCAN+rVV10, from the elastic constants"], "in_general": "The elastic constants, from strained cells in the ground state's own method, give the speeds and the Debye temperature. Cahill's model gives the conductivity of a glass, and Slack's formula a rough one for the crystal, with no scattering calculated and the anharmonicity guessed from Poisson's ratio. In our test on 51 measured crystals, with r²SCAN's elastic constants, Slack's was typically off by a factor of 2.6, either way. The ground state's own program gives the stresses. Our own scripts fit the elastic constants to them, and apply the published formulas."}, "structure": {"cell": {"a": 6.526}, "sites": [["Au", "4a", 0, 0, 0], ["In", "8c", 0.25, 0.25, 0.25]], "relaxed_in": "r²SCAN+rVV10", "starting_structure": "a measured one from the Crystallography Open Database"}, "values": {"longitudinal_sound_speed_of_a_polycrystal_in_km/s": 3.25, "shear_sound_speed_of_a_polycrystal_in_km/s": 1.52, "Debye_mean_of_the_sound_speeds_in_km/s": 1.7, "highest_sound_speed_in_any_direction_in_km/s": 3.3, "lowest_sound_speed_in_any_direction_in_km/s": 1.39, "acoustic_impedance_of_a_polycrystal_in_MRayl": 33.1, "Debye_temperature_from_the_elastic_constants_in_K": 178, "least_lattice_thermal_conductivity_at_300_K_by_Cahill's_model_in_W/(m_K)": 0.42, "lattice_thermal_conductivity_at_300_K_by_Slack's_formula_in_W/(m_K)": null}, "notes_on_the_results": {"notes": ["Sound, from the elastic constants by the DFT code's r²SCAN+rVV10: in a polycrystal 3.25 km/s lengthwise and 1.52 in shear, from a bulk modulus of 76.4 GPa, a shear modulus of 23.4 GPa and a density of 10.20 g/cm³. Its acoustic impedance is 33.1 MRayl.", "The three waves' speeds in km/s are 3.17, 1.60 and 1.60 along a. Over all directions they range from 1.39 to 3.30.", "Debye temperature: 178 K, from a mean speed of 1.70 km/s, which is over the single crystal's directions and weights the slowest waves most.", "Cahill's model gives 0.42 W/(m K) at 300 K for the conductivity that its lattice would have as a glass, which is roughly the least that it could have.", "In r²SCAN+rVV10 it is a metal, whose electrons carry and scatter heat, so Slack's estimate is left out."]}, "run_times": {"this_calculation": ["r²SCAN+rVV10 relaxation in a fixed cell for the elastic constants, 2 runs (3 atoms, 16×16×16 k-mesh, 3 steps): 17 to 22 s each on 16 vCPUs (AMD EPYC)."]}}